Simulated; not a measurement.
{"formula": "BaPd6Sn4", "space_group": "P-6m2", "property": "relaxed structure and formation energy", "method": {"name": "r²SCAN", "program": "dft", "known_error": "On alloys and other crystals with few anions or none in our tests, it missed measured formation enthalpies by 0.05 eV per atom and volumes by 1.5% on average. Its competing phases and elements may have used any of our builds. Put on one zero, their energies agreed within 0.13 meV per atom in nine of ten, but about one magnetic run in fifty ended in another state."}, "notes": ["A learned potential took the relaxation's first steps, and DFT finished it. No distortion of lower symmetry was looked for, except any that an order of spins or orbitals brings, so the crystal may be unstable against one.", "The values with spin–orbit coupling rest on a further run, with no atom moved. All the others leave it out.", "The hull is built from a list of measured and predicted phases of these elements, in the same method. Most of those were relaxed by a learned potential and then loosely by DFT, which in a few left the potential's cell as it was.", "In our tests the cohesive energies of 22 transition metals missed by 0.4 eV per atom on average, and a compound carries its elements' errors in proportion.", "The states at the Fermi level are averaged over about 0.1 eV.", "A label such as Pd1 counts that element's sites, in the structure's order.", "The formation energy is relative to bcc Ba, fcc Pd (ferromagnetic in r²SCAN, unlike the real metal; the moments lower that metal by about 10 meV per Pd atom) and grey Sn.", "Our list of phases has no other structure of this formula, so none was compared.", "r²SCAN puts grey tin, the reference for Sn, about 0.1 eV per atom too far below white tin, the metal (against the real difference in Mehl et al., arXiv:2010.07168). So a metal's formation energy can be about 0.1 eV too high for each Sn atom, as our fit to measured intermetallics also finds, with a wide scatter. That changes its energy above the hull only where elemental Sn is a competing phase."], "values": {"formation_energy_eV_per_atom": -0.603, "energy_above_hull_meV_per_atom": 27, "cohesive_energy_eV_per_atom": 4.21, "band_gap_eV": 0.0, "states_at_fermi_level_per_eV_per_atom": 0.43, "unenhanced_sommerfeld_coefficient_mJ_per_K2_per_mol_of_atoms": 1.01, "density_g_per_cm3": 9.37, "volume_Å3_per_atom": 20.15, "magnetic_order": "none", "formation_energy_with_spin_orbit_eV_per_atom": -0.598, "band_gap_with_spin_orbit_eV": 0.0, "states_at_fermi_level_with_spin_orbit_per_eV_per_atom": 0.43, "dimensions_of_bonding": 3, "is_polar": false, "nearest_neighbours_Å": {"Pd–Sn": 2.69, "Ba–Sn": 3.42}, "neighbours": {"Ba": "6 Sn at 3.42 Å and 12 Pd (6 at 3.51 and 6 at 3.85 Å)", "Pd1": "5 Sn (1 at 2.71 and 4 at 2.80 Å), 6 Pd (2 at 2.95 and 4 at 3.23 Å) and 2 Ba at 3.85 Å", "Pd2": "4 Sn (2 at 2.69 and 2 at 2.75 Å), 6 Pd (2 at 2.88 and 4 at 3.23 Å) and 2 Ba at 3.51 Å", "Sn1": "9 Pd (3 at 2.71 and 6 at 2.75 Å)", "Sn2": "6 Pd (2 at 2.69 and 4 at 2.80 Å), 2 Sn at 3.10 Å and 2 Ba at 3.42 Å"}, "lowest_mixture_of_other_formulas": [{"formula": "Pd2Sn", "space_group": "Pnma", "share_of_atoms": 0.545, "formation_energy_eV_per_atom": -0.528, "structure_is_from": "the Materials Project"}, {"formula": "BaPd2Sn2", "space_group": "P2_1/m", "share_of_atoms": 0.455, "formation_energy_eV_per_atom": -0.752, "structure_is_from": "OQMD"}], "energy_above_that_mixture_meV_per_atom": 27}, "structure": {"cell": {"a": 7.642, "c": 4.381}, "sites": [["Ba", "1a", 0, 0, 0], ["Pd", "3j", 0.5382, 0.4618, 0], ["Pd", "3k", 0.2075, 0.7925, 0.5], ["Sn", "1c", "1/3", "2/3", 0], ["Sn", "3k", 0.8019, 0.1981, 0.5]], "relaxed_in": "r²SCAN", "before_relaxation": {"source": "a calculated one from the Alexandria database", "space_group": "P-6m2", "cell": {"a": 7.739, "c": 4.373}, "sites": [["Ba", "1a", 0, 0, 0], ["Pd", "3j", 0.5376, 0.4624, 0], ["Pd", "3k", 0.2064, 0.7936, 0.5], ["Sn", "1c", "1/3", "2/3", 0], ["Sn", "3k", 0.8024, 0.1976, 0.5]]}}, "notes_on_the_results": {"notes": ["The relaxed crystal is itself among the listed phases, one from Alexandria.", "No lower state came from starting with parallel spins."]}, "run_times": {"relaxation_and_ground_state": ["The learned potential PET-MAD, first guess at the structure, which DFT may not use (11 atoms): 12 s on 4 vCPUs (AMD EPYC).", "r²SCAN single point, 5 runs (11 atoms): from 14 s (200 k-points, light settings) to 36 s (539 k-points) on 4 vCPUs (AMD EPYC), summing to 2.1 min.", "r²SCAN relaxation (11 atoms, 225 k-points, 5 steps): 14 s on 16 vCPUs (AMD EPYC).", "r²SCAN single point with band energies (11 atoms, 225 k-points, bands at 116 k-points): 21 s on 16 vCPUs (AMD EPYC).", "r²SCAN single point with density of states (11 atoms, 112 k-points, 896-point k-mesh for the density of states): 39 s on 4 vCPUs (AMD EPYC).", "r²SCAN+SOC single point with density of states (11 atoms, 112 k-points, 896-point k-mesh for the density of states): 38 s on 16 vCPUs (AMD EPYC).", "Together these used 31 vCPU-minutes."]}}